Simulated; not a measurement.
{"formula": "ScZnGaSn", "space_group": "Pmmm", "property": "optical response and colour of a metal", "method": {"name": "r²SCAN", "program": "dft", "known_error": "In our tests on 21 metals, its reflectance near 633 nm missed the measured one by 4 percentage points in the median, but by 19 to 28 in copper, TiN and AuAl₂, and in an earlier test by 38 in VN."}, "notes": ["The spectrum is that of independent particles, without local fields or spin–orbit coupling. The free electrons' damping isn't calculated, but taken as 0.1 eV. The transitions between bands are smeared by 0.1 eV, and their lifetimes, which would smooth peaks and dips, are left out.", "A reflectance is a flat surface's at normal incidence, and the colour is that of its mirror reflection in daylight. They and ε are means over polarisations. The film is free-standing and has that mean ε, and the sunlight is AM1.5G. The sphere is far smaller than the wavelength, and a value for a range is a mean over photon energy.", "The lowest plasmon is taken as the first energy at which ε₁ rises through zero with an ε₂ under 2, or under 5 if that zero is sharp. The strongest peak of energy loss can lie far higher. Over 8 eV ε₁ often grazes zero, so the plasmon can be many eV wide, and another zero could have counted. Its energy hasn't been tested against measurement.", "The remaining notes are on the crystal's structure and ground state.", "r²SCAN puts grey tin, the reference for Sn, about 0.1 eV per atom too far below white tin, the metal (against the real difference in Mehl et al., arXiv:2010.07168). So a metal's formation energy can be about 0.1 eV too high for each Sn atom, as our fit to measured intermetallics also finds, with a wide scatter. That changes its energy above the hull only where elemental Sn is a competing phase."], "values": {"unscreened_plasma_energy_of_free_electrons_eV": 6.47, "least_unscreened_plasma_energy_over_polarisations_eV": 6.17, "polarisation_of_plasmon_and_onset": "none, as they are those of the mean ε", "lowest_plasmon_eV": 14.18, "interband_onset_eV": null, "reflectance_percent": {"450 nm": 65, "550 nm": 68, "633 nm": 66, "650 nm": 66}, "permittivity_at_633_nm": {"ε1": -9.0, "ε2": 33}, "interband_ε2": {"0.5 eV": 65, "0.75 eV": 30, "1 eV": 26, "1.25 eV": 28, "1.5 eV": 34, "2 eV": 31, "3 eV": 12, "5 eV": 9.1}, "plasmonic_quality_−ε1/ε2_at_633_nm": 0.28, "colour_CIELAB": {"L*": 86, "a*": -2, "b*": 2, "C*": 3}, "sunlight_absorbed_by_an_opaque_piece_percent": 32, "daylight_through_a_10_nm_film_percent": 14, "width_of_hyperbolic_range_eV": 0.0, "absorption_of_a_small_sphere_in_water_um2_per_um3": {"400 to 700 nm": 12, "700 to 1350 nm": 4.3}, "mean_interband_ε2_from_800_to_2500_nm": 33}, "structure": {"cell": {"a": 4.138, "b": 4.179, "c": 4.331}, "sites": [["Sc", "1a", 0, 0, 0], ["Zn", "1g", 0, 0.5, 0.5], ["Ga", "1f", 0.5, 0.5, 0], ["Sn", "1d", 0.5, 0, 0.5]], "relaxed_in": "r²SCAN", "starting_structure": "a calculated one from the Alexandria database"}, "ground_state": {"method": "r²SCAN", "program": "dft", "energy_above_hull_meV_per_atom": 76, "magnetic_order": "none"}, "notes_on_the_results": {"notes": ["The free electrons' plasma energy is 6.47 eV (6.5 along a, 6.7 along b and 6.2 along c). With the transitions between bands, the lowest plasmon lies at 14.18 eV, where the mean ε₁ rises through zero and ε₂, with the free electrons' part, is 0.26.", "Up to 8 eV, the mean ε₂ of the transitions between bands has a local peak of 35 at 1.7 eV. It is already over 1 at 0.3 eV, the lowest energy that is looked at, so no onset is given. A clear window, in which it stays under 1 just above the plasmon, is looked for only where the plasmon lies under 5 eV.", "At 633 nm, by axis, ε is −2.7 + 27i along a, −8.6 + 38i along b and −16 + 32i along c. Depending on the polarisation, it reflects 60% along a, 67% along b and 71% along c, a contrast of 10 points by the unrounded values.", "The absorption of a small sphere of it in water has no strong, clear peak between 0.5 and 5 eV, but rises to 50 μm² per μm³ by 5 eV. The sphere's plasmon needs ε₁ near −3.5 and a small ε₂.", "From 1.30 eV to 1.73 eV, ε₁ is negative for one polarisation and positive for another. But to count as hyperbolic it has to be larger in size than ε₂ in both, and no such range is 0.05 eV wide. Within that stretch it comes nearest at 1.44 eV, where ε is −2.9 + 28i along a, 4.5 + 32i along b and −7.2 + 43i along c."]}, "run_times": {"this_property": ["r²SCAN single point with independent-particle optics (4 atoms, 784 k-points, 392-point k-mesh for the optics, 54 bands, k·p interpolation between the k-points): 36 s on 4 vCPUs (AMD EPYC)."]}}